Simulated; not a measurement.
{"formula": "Y5Bi4P", "space_group": "I4/m", "property": "band gap", "method": {"name": "HSE06, without phonons or spin–orbit coupling, but for the values that name the coupling", "program": "dft", "known_error": "In our tests HSE06 closed several narrow gaps, of up to 0.3 eV, and an optical one of 0.75 eV. A zero can also be false where the real crystal has a lower symmetry."}, "structure": {"cell": {"a": 9.742, "c": 6.197}, "sites": [["Y", "2a", 0, 0, 0], ["Y", "8h", 0.2201, 0.4034, 0], ["Bi", "8h", 0.0933, 0.697, 0], ["P", "2b", 0, 0, 0.5]], "relaxed_in": "r²SCAN+rVV10", "starting_structure": "a calculated one from the Alexandria database"}, "values": {"band_gap_eV": 0.0, "band_gap_with_spin_orbit_eV": 0.0}, "ground_state": {"method": "r²SCAN+rVV10", "program": "dft", "energy_above_hull_meV_per_atom": 50, "band_gap_eV": 0.0, "band_gap_with_spin_orbit_eV": 0.0, "magnetic_order": "none"}, "notes_on_the_results": {"notes": ["When HSE06 is made self-consistent with spin–orbit coupling, there is still no gap.", "The remaining notes are on the crystal's structure and ground state.", "Spin–orbit coupling takes the ground state's density of states at the Fermi level from 0.13 to 0.16 per eV per atom."]}, "run_times": {"this_property": ["HSE06 single point with band energies (10 atoms, 81 k-points, bands at 6 k-points): 31 s on 16 vCPUs (AMD EPYC).", "r²SCAN+SOC single point with band energies (10 atoms, 96 k-points, with a search for the band edges over many further k-points): 14 s on 16 vCPUs (AMD EPYC).", "HSE06+SOC single point with band energies (10 atoms, 81 k-points, bands at 2 k-points): 2.8 min on 32 vCPUs (AMD EPYC).", "r²SCAN single point, 2 runs (10 atoms): 6 s (32 k-points) and 15 s (320 k-points) on 4 vCPUs (AMD EPYC).", "r²SCAN single point with band energies (10 atoms, 160 k-points, bands at 112 k-points): 11 s on 16 vCPUs (AMD EPYC).", "Together these used 1.8 vCPU-hours."]}}